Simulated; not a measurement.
{"formula": "Ag2MgGeS4", "space_group": "I-4", "property": "self-trapping of a carrier as a small polaron", "of": {"carrier": "hole"}, "method": {"name": "r²SCAN supercell at one k-point, searched from several distortions in PBEsol, with the carrier's self-interaction avoided by taking its energy from an orbital of the distorted, neutral cell and its forces from a run with a twentieth of it", "program": "VASP 6.6.1, with our DFT code for the permittivities", "known_error": "In 34 cases in oxides and halides, of which only three were free holes, it agreed with measurement on whether a carrier traps itself."}, "notes": ["A starting distortion around a single atom was calculated for S and Ag, and for no other element.", "Only a few of the crystal's bonds and sites were distorted, so a trap elsewhere isn't ruled out.", "The remaining notes are on the crystal's structure and ground state.", "r²SCAN puts Cu's and Ag's filled d levels too high, so such a compound's gap is typically 0.6 to 1.1 eV too narrow, and can close."], "structure": {"cell": {"a": 5.754, "c": 10.812}, "sites": [["Ag", "2a", 0, 0, 0], ["Ag", "2c", 0, 0.5, 0.25], ["Mg", "2b", 0, 0, 0.5], ["Ge", "2d", 0, 0.5, 0.75], ["S", "8g", 0.217, 0.2689, 0.6314]], "relaxed_in": "r²SCAN", "starting_structure": "a calculated one, made by putting other elements into a structure from the Materials Project or the Crystallography Open Database and relaxing it with the learned potential PET-OMat"}, "values": {"trapping_energy_eV": 0.0}, "ground_state": {"method": "r²SCAN", "program": "our DFT code", "energy_above_hull_meV_per_atom": 3, "magnetic_order": "none"}, "notes_on_the_results": {"notes": ["The supercell has 48 atoms, and its images lie 10.6 Å apart. In that cell, at one mean-value k-point, away from Γ, VASP relaxed five starting distortions with PBEsol, in which none bound the hole, and then the likeliest of them with r²SCAN. In r²SCAN, at that k-point, the undistorted cell's highest filled orbital is 50% on S and 49% on Ag, counting only what lies within spheres about the atoms.", "No self-trapped hole was found. From the likeliest starting structure it spread too far to count as localised in both functionals, even when the forces that it exerts on the atoms were artificially increased. So the trapping energy is given as 0. A large polaron, wider than the cell, isn't ruled out."]}, "run_times": {"this_property": ["Our DFT code, r²SCAN single point (8 atoms, 4×4×4 k-mesh): 7 s on 4 vCPUs (AMD EPYC).", "Our DFT code, r²SCAN DFPT Γ-point phonons, permittivity and Born charges with their ground state (8 atoms, 75 k-points, further k-points of its own for the field's response): 33 s on 16 vCPUs (AMD EPYC).", "pydefect, finite-size charge corrections, 2 runs: 2 s each on 4 vCPUs (Intel Xeon)."]}}